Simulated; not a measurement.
{"formula": "In4GeSb2Te", "space_group": "I-42m", "property": "band gap under pressure", "method": {"name": "r²SCAN+rVV10, from cells of slightly less and more volume with the shape and atoms relaxed, at 0 K", "program": "dft", "known_error": "In our tests of r²SCAN on nine mostly stiff crystals without moments, the gap's dE/d ln V was on average 1.0 eV from the measured one and its dE/dP 7 meV per GPa, though a soft crystal's error per GPa can be many times that."}, "notes": ["The remaining notes are on the crystal's structure and ground state.", "Without spin–orbit coupling, a narrow gap in r²SCAN+rVV10 of a compound of Sb, Te, Hg or Tl can be too wide as well as too narrow.", "With spin–orbit coupling a gap in r²SCAN+rVV10 is usually too narrow, so it needn't be nearer the real one than the gap without."], "caution": "Some of these results are doubtful; see the notes after them.", "values": {"gap_slope_with_pressure_meV_per_GPa": 116, "gap_slope_with_log_volume_eV": -5.26, "least_direct_gap_slope_with_log_volume_eV": -5.26, "hydrostatic_bulk_modulus_GPa": 45.3}, "structure": {"cell": {"a": 6.442, "c": 12.903}, "sites": [["In", "8i", 0.2283, 0.2283, 0.1225], ["Ge", "2a", 0, 0, 0], ["Sb", "4d", 0, 0.5, 0.25], ["Te", "2b", 0, 0, 0.5]], "relaxed_in": "r²SCAN+rVV10", "starting_structure": "a calculated one from the Materials Project"}, "ground_state": {"method": "r²SCAN+rVV10", "program": "dft", "energy_above_hull_meV_per_atom": 6, "band_gap_eV": 0.14, "band_gap_with_spin_orbit_eV": 0.0, "magnetic_order": "none"}, "notes_on_the_results": {"notes": ["With 1% less and more volume (steps of 0.01 in ln V), and the shape and atoms relaxed, the pressure changes by +0.47 and −0.44 GPa, which is a bulk modulus of 45.3 GPa. Each 1% of volume changes a by 0.34% and c by 0.33%.", "The r²SCAN+rVV10 gap changes by +53 meV when squeezed and by −53 meV when stretched, so dE/d ln V is −5.26 eV and dE/dP is 116.3 meV per GPa.", "The gap stays direct, so the least direct gap has nearly the same slope.", "Spin–orbit coupling closes the gap in r²SCAN+rVV10, so these values, which leave it out, may be far off."]}, "run_times": {"this_property": ["r²SCAN+rVV10 relaxation in a fixed cell, 5 runs (8 atoms, 147 k-points): from 7 s (1 step) to 10 s (3 steps) on 16 vCPUs (AMD EPYC), summing to 42 s.", "r²SCAN+rVV10 single point with band energies, 3 runs (8 atoms): from 11 s (5×5×5 k-mesh, bands at 61 k-points) to 13 s (147 k-points, bands at 90 k-points) on 16 vCPUs, summing to 36 s.", "Together these used 21 vCPU-minutes."]}}